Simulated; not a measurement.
{"formula": "Ge5Te4Se", "space_group": "I4/mmm", "property": "relaxed structure and formation energy", "method": {"name": "r²SCAN+rVV10", "program": "dft", "known_error": "On compounds with a large volume per atom in our tests, it missed measured formation enthalpies by 0.06 eV per atom and volumes by 1.7% on average. Its competing phases and elements may have used one too. Put on one zero, their energies agreed within 0.13 meV per atom in nine of ten, but about one magnetic run in fifty ended in another state."}, "notes": ["A learned potential took the relaxation's first steps, and DFT finished it. No distortion of lower symmetry was looked for, except any that an order of spins or orbitals brings, so the crystal may be unstable against one.", "The hull is built from a list of measured and predicted phases of these elements, in the same method. Most of those were relaxed by a learned potential and then loosely by DFT, which in a few left the potential's cell as it was.", "A label such as Ge1 counts that element's sites, in the structure's order.", "The formation energy is relative to diamond Ge, trigonal Te and trigonal Se.", "Our list of phases has no other structure of this formula, so none was compared.", "The relaxed crystal is itself among the listed phases, one from the Materials Project."], "caution": "Some of these results are doubtful; see the notes after them.", "structure": {"cell": {"a": 4.158, "c": 29.33}, "sites": [["Ge", "2a", 0, 0, 0], ["Ge", "4e", 0, 0, 0.2013], ["Ge", "4e", 0, 0, 0.4046], ["Te", "4e", 0, 0, 0.0994], ["Te", "4e", 0, 0, 0.3012], ["Se", "2b", 0, 0, 0.5]], "relaxed_in": "r²SCAN+rVV10", "before_relaxation": {"source": "a calculated one from the Materials Project", "space_group": "I4/mmm", "cell": {"a": 4.203, "c": 30.21}, "sites": [["Ge", "2a", 0, 0, 0], ["Ge", "4e", 0, 0, 0.2], ["Ge", "4e", 0, 0, 0.4012], ["Te", "4e", 0, 0, 0.0998], ["Te", "4e", 0, 0, 0.3001], ["Se", "2b", 0, 0, 0.5]]}}, "values": {"formation_energy_eV_per_atom": -0.033, "energy_above_hull_meV_per_atom": 70, "cohesive_energy_eV_per_atom": 3.34, "band_gap_eV": 0.08, "gap_is_direct": true, "least_direct_gap_eV": 0.08, "density_g_per_cm3": 6.24, "volume_Å3_per_atom": 25.36, "magnetic_order": "none", "formation_energy_with_spin_orbit_eV_per_atom": -0.027, "band_gap_with_spin_orbit_eV": 0.0, "states_at_fermi_level_with_spin_orbit_per_eV_per_atom": 0.008, "dimensions_of_bonding": 3, "is_polar": false, "nearest_neighbours_Å": {"Ge–Se": 2.8, "Ge–Te": 2.92}, "neighbours": {"Ge1": "2 Te at 2.92 Å and 4 Se at 2.94 Å [GeTe₂Se₄ octahedron]", "Ge2": "6 Te (1 at 2.93, 4 at 2.94 and 1 at 2.99 Å) [GeTe₆ octahedron]", "Ge3": "1 Se at 2.80 Å and 5 Te (4 at 2.94 and 1 at 3.03 Å) [GeSeTe₅ octahedron]", "Te1": "6 Ge (1 at 2.92, 4 at 2.94 and 1 at 2.99 Å)", "Te2": "6 Ge (1 at 2.93, 4 at 2.94 and 1 at 3.03 Å)", "Se": "6 Ge (2 at 2.80 and 4 at 2.94 Å)"}, "lowest_mixture_of_other_formulas": [{"formula": "GeTe", "space_group": "R-3m", "share_of_atoms": 0.8, "formation_energy_eV_per_atom": -0.069, "structure_is_from": "Alexandria"}, {"formula": "GeSe", "space_group": "R-3m", "share_of_atoms": 0.2, "formation_energy_eV_per_atom": -0.242, "structure_is_from": "Alexandria"}], "energy_above_that_mixture_meV_per_atom": 70}, "notes_on_the_results": {"notes": ["The values with spin–orbit coupling rest on a further run, with no atom moved. All the others leave it out. The states at the Fermi level that it has with the coupling are averaged over about 0.1 eV, and the mesh of k-points doesn't resolve so few.", "With a gap as narrow as this crystal's, r²SCAN+rVV10 can put the wrong valley lowest, as it does in Ge.", "Through its 2 Te and 4 Se, Ge1 shares edges with 12 Ge, and corners with 6 Ge (Ge–Se/Te–Ge 180°). Through its 6 Te, Ge2 shares edges with 12 Ge, and corners with 6 Ge (Ge–Te–Ge 177 to 180°). Through its 5 Te and 1 Se, Ge3 shares edges with 12 Ge, and corners with 6 Ge (Ge–Se/Te–Ge 175 to 180°).", "The GeSe in the mixture lies 29 meV per atom below a measured form, which is in space group Pnma (COD 1528768).", "No moments survive from a start with parallel spins.", "The band gap is direct, at the zone-boundary point k = (0.5, 0, 0.5). The conduction bands are as low at a point near k = (0.46, 0, 0), to within 0.01 eV. Here k is in the reciprocal axes of the conventional cell.", "With spin–orbit coupling any gap is at most 0.02 eV.", "In r²SCAN+rVV10, a gap as narrow as this crystal's is often half the real one, or less."]}, "run_times": {"relaxation_and_ground_state": ["r²SCAN+rVV10 single point, 5 runs (10 atoms): from 6 s (49 k-points, light settings) to 10 s (243 k-points) on 4 vCPUs (AMD EPYC), summing to 42 s.", "r²SCAN+rVV10 relaxation (10 atoms, 81 k-points, 5 steps): 17 s on 4 vCPUs (AMD EPYC).", "r²SCAN+rVV10 single point with band energies (10 atoms, 128 k-points, bands at 75 k-points): 8 s on 16 vCPUs (AMD EPYC).", "r²SCAN+rVV10 single point with band energies, 3 runs (10 atoms, 128 k-points): from 10 s (bands at 8 k-points) to 15 s (bands at 40 k-points) on 4 vCPUs (AMD EPYC), summing to 39 s.", "r²SCAN+rVV10+SOC single point with band energies (10 atoms, 49 k-points, bands at 11 k-points): 11 s on 16 vCPUs (AMD EPYC).", "r²SCAN+rVV10+SOC single point with density of states (10 atoms, 81 k-points, 648-point k-mesh for the density of states): 1.8 min on 16 vCPUs (AMD EPYC).", "Together these used 41 vCPU-minutes."]}}